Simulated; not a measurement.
{"material": "amorphous Si₈₆Ba₁₄ oxynitride with 83% N", "family": "silicate glasses and oxynitrides", "design": {"base": "Si", "second": "Ba", "second_percent": 14, "third": null, "third_percent": 0, "fourth": null, "fourth_percent": 0, "nitrogen": 83}, "nominal_atomic_percent": {"Ba": 6.05, "N": 47.14, "O": 9.65, "Si": 37.16}, "method": "The learned potential PET-MAD-S 1.6 cooled 6 melts of about 100 atoms (starting temperature 3700 to 4200 K) at 81 to 92 K/ps, with its pressure corrected to DFT's, to 45% of their starting temperature, and then to 300 K in a few ps. r²SCAN+rVV10 then relaxed each glass's atoms and volume at 0 K. Springs kept the hot anions from pairing. So fast a quench leaves more disorder than a real glass has, and the composition may really crystallise or unmix. VASP then calculated the cells in r²SCAN+rVV10 at one k-point, without spin. A cell counts as relaxed if no force is over 0.15 eV/Å. A learned potential proposes how the ions follow a strain or a field, and directions in which it slides are pinned. That can leave one cell's modulus a fifth too high. The moduli are Voigt's averages, an upper bound. Neighbours are counted within 1.32 times the cation's usual distance to its three nearest anions, and their means are over the cations. The mean bond length averages each kind of bond's median. The formation energy is from the elements' crystals and molecules, whose runs had their own cutoff and k-meshes, with no correction. The electrons' responses are plain r²SCAN's. The spectrum is of independent electrons on a finer mesh, with the empty bands raised by HSE06's shift. Tauc's line is fitted where α is 30,000 to 200,000 per cm, and no gap is given where it ends well below the cells' lowest transitions. The index is at 633 nm, from ε∞ in a finite field, with that spectrum's dispersion.", "check_against_measurements": {"summary": "Against measurements on dense films and bulk glasses of oxides and oxynitrides, this method's mean error, and its root-mean-square error in a change, were: density 1% low and 5% (45 cases); Young's modulus 18% low and 21% (29 cases); index 1% high and 3% (34 cases); dielectric constant κ 3% low and 37% (76 cases); Tauc gap 13% low and 23% (31 cases, and 1 with no value). Over amorphous materials of all sorts, they were 1% high and 2% for 50 bond lengths, and 1% high and 13% for 53 coordination numbers. No formation energy or thermal conductivity was compared.", "properties": {"density": {"bar": "met", "least_change_taken_as_resolved": "12%"}, "Young's modulus": {"bar": "missed, with an error in a change of 21% (23% among films), against a bar of 11% and 64% for predicting no change", "least_change_taken_as_resolved": "26%"}, "refractive index": {"bar": "missed, with an error in a change of 4.1% among films, against a bar of 3.5% and 19% for predicting no change", "least_change_taken_as_resolved": "7%"}, "dielectric constant κ": {"bar": "missed, with an error in a change of 37% (45% among films), against a bar of 15% and 90% for predicting no change", "least_change_taken_as_resolved": "57%"}, "Tauc gap": {"bar": "missed, with an error in a change of 23%, against a bar of 9% and 39% for predicting no change", "least_change_taken_as_resolved": "26%"}, "mean bond length": {"bar": "missed, with an error in a change of 2.7% among films, against a bar of 2% and 22% for predicting no change", "least_change_taken_as_resolved": "4%"}, "mean coordination number": {"bar": "missed, with an error in a change of 13% (15% among films), against a bar of 10% and 69% for predicting no change", "least_change_taken_as_resolved": "17%"}}}, "density_g_per_cm3": {"mean": 3.404, "standard_error": 0.082, "cells": 6}, "youngs_modulus_gpa": {"mean": 157.442, "standard_error": 11.055, "cells": 6}, "refractive_index": {"mean": 1.934, "standard_error": 0.015, "cells": 4}, "static_dielectric_constant": {"mean": 9.004, "standard_error": 0.153, "cells": 4}, "tauc_gap_ev": {"mean": 4.49, "standard_error": 0.043, "cells": 4}, "mean_coordination": {"mean": 4.496, "standard_error": 0.046, "cells": 6}, "mean_bond_length_angstrom": {"mean": 2.015, "standard_error": 0.013, "cells": 6}, "formation_energy_ev_per_atom": {"mean": -1.41, "standard_error": 0.01, "cells": 6}, "reuss_lower_bound_on_youngs_modulus_gpa": 149.219, "neighbours": {"Ba": {"N": {"number": 6.083, "median_distance_angstrom": 2.979}, "O": {"number": 1.611, "median_distance_angstrom": 2.749}}, "N": {"Ba": {"number": 0.771, "median_distance_angstrom": 2.979}, "Si": {"number": 2.754, "median_distance_angstrom": 1.74}}, "O": {"Ba": {"number": 1.0, "median_distance_angstrom": 2.749}, "Si": {"number": 1.897, "median_distance_angstrom": 1.66}}, "Si": {"N": {"number": 3.491, "median_distance_angstrom": 1.74}, "O": {"number": 0.491, "median_distance_angstrom": 1.66}}}, "spectrum": {"note": "Near and below the gap it includes the defect states that so fast a quench leaves.", "photon_energy_ev": [3.5, 4.0, 4.5, 5.0, 5.5, 6.0, 6.5, 7.0, 7.5], "epsilon_2": [0.0, 0.011, 0.065, 0.202, 0.511, 1.018, 1.601, 2.162, 2.757]}, "notes_on_the_results": {"remarks": ["HSE06's highest filled and lowest empty levels at Γ, which may be a defect's, lie 3.69, 3.82, 4.03, 3.60 eV apart in the cells. It puts the six levels on each side of the gap 0.89 eV further apart, on average, than r²SCAN does.", "Tauc's line is fitted to the cells' mean r²SCAN spectrum of independent electrons, raised by that much, where α is 30,000 to 200,000 cm⁻¹. α first reaches 10,000 cm⁻¹ at 4.70 eV and 100,000 cm⁻¹ at 5.80 eV.", "The cells' own indices are 1.912, 1.906, 1.959, 1.960, and those cells' mean density is 3.380 g/cm³."]}, "run_times": ["melt and quench on the learned potential PET-MAD-S 1.6 (with VASP's single points, to correct its pressure), 6 runs (97 to 102 atoms): 5,906 to 9,650 s each on 4 vCPUs (AMD EPYC, Intel Xeon).", "r²SCAN+rVV10 relaxation in VASP, 6 runs (97 to 102 atoms): 317 to 1,073 s each on 16 vCPUs (AMD EPYC, Intel Xeon).", "r²SCAN response to a field in VASP, 4 runs (97 to 102 atoms): 620 to 1,733 s each on 16 vCPUs (AMD EPYC, Intel Xeon).", "r²SCAN+rVV10 force constants in VASP, 4 runs (97 to 102 atoms): 595 to 760 s each on 16 vCPUs (AMD EPYC).", "r²SCAN+rVV10 elastic constants in VASP, 6 runs (97 to 102 atoms): 777 to 1,503 s each on 16 vCPUs (AMD EPYC, Intel Xeon).", "HSE06 levels in VASP, 4 runs (97 to 102 atoms): 122 to 231 s each on 16 vCPUs (AMD EPYC, Intel Xeon).", "r²SCAN optical spectrum in VASP, 4 runs (97 to 102 atoms): 420 to 964 s each on 16 vCPUs (AMD EPYC, Intel Xeon)."]}